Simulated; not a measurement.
{"material": "Ag(111) on LiCl(001) (rock salt structure)", "family": "metal films on oxides and halides", "design": {"metal": "Ag(111)", "substrate": "LiCl(001)"}, "interface": "Ag(111) on LiCl(001) (rock salt structure)", "metal_structure": "fcc", "model": "A clean film on a clean face, at 0 K. It is strained to a common cell with at least six of its atoms to a layer, and never to a smaller one or a multiple of that, even where the two lattices match, so it usually meets the face at many different sites. The work of adhesion is the work to part them, or twice the metal's surface energy if that is less. The contact angle follows from it by the Young–Dupré equation.", "method": "r²SCAN+rVV10 with PAW, in the DFT code. The learned potential PET-MAD searched for the face's reconstruction and the film's placing, and DFT relaxed the lowest that it found, with the ceramic's lower half held and the film's outer layers rigid. There is no dipole correction. Each material's crystal, the ceramic's surface energy and the metal's were calculated once beforehand, and aren't among this design's timed runs. The crystals are from the DFT code, and a surface energy whose method isn't given above is from the DFT code.", "check_against_measurements": {"summary": "The work of adhesion was compared with published wetting, mostly read at second hand (Harding 1970, Ogino 1973, Li 1992, Gladkikh 2015, and others). Nearly all is of liquid drops, whose works were divided by 0.78, the median ratio of the liquids' measured tensions to the calculated surface energies. On 46 pairs, changes were 0.73 J/m² off, against 0.84 for predicting none, but changes of substrate alone were no better than predicting none, and Fe, Co and Ni on silica came out about 1 J/m² too low. So the least change is supported only for a change of metal. A single contact angle, fitted to all pairs, does better, at 0.60. Pairs that reacted in the laboratory were left out, though some are allowed here, such as Ti on MgO. The angle was not scored, and the height and the barrier are unchecked. Three pairs that were found later, on Y₂O₃ and BaTiO₃, were missed by 0.4 to 0.6 J/m², and leave those figures nearly as they are. Only 16 of the listed crystals were compared, so the rest are unchecked, as are films of Sb, Bi and compounds.", "properties": {"work of adhesion": {"bar": "missed, with an error in a change of 0.73 J/m² where at most 0.45 was allowed, and 73% of signs right where 80% were needed", "least_change_taken_as_resolved": "0.8 J/m²"}}, "failed": {"a work of adhesion's change between two substrates": "an error in a change of 0.68 J/m², against a bar of 0.45 and 0.60 for predicting no change"}}, "work_of_adhesion_J_per_m2": 0.37, "work_to_part_J_per_m2": 0.37, "work_to_part_before_sides_relax_J_per_m2": 0.38, "work_to_part_by_PET_MAD_J_per_m2": 0.16, "given_back_as_sides_relax_J_per_m2": {"film": 0.0, "ceramic": 0.01}, "contact_angle_degrees": 135, "metal_surface_energy_J_per_m2": 1.24, "ceramic_surface_energy_mean_of_both_faces_J_per_m2": 0.29, "first_layer_above_highest_ceramic_atom_angstrom": 3.12, "first_layer_to_nearest_ceramic_atom": {"Ag–Cl": {"least_angstrom": 3.08, "mean_angstrom": 3.44, "film_atoms": 9, "film_atoms_near_the_least": 5, "near_means_within_angstrom": 0.35}, "Ag–Li": {"least_angstrom": 3.28, "mean_angstrom": 3.53, "film_atoms": 9, "film_atoms_near_the_least": 6, "near_means_within_angstrom": 0.35}}, "in_the_top_angstrom_of_a_cell_of_the_bare_face": "1 Cl and 1 Li", "area_angstrom2": 64.5, "film_principal_strains": [0.0177, -0.0207], "angle_as_laid_between_film_shortest_in_plane_bond_and_face_shortest_repeat_degrees": 15.9, "k_mesh": [5, 2, 1], "electron_barrier_with_HSE06_edges_eV": 3.8, "ceramic_HSE06_gap_on_its_mesh_eV": 7.9, "barrier_range_over_the_middle_atoms_eV": 0.14, "barrier_definition": "The bulk's HSE06 conduction edge, lined up on the electrostatic potential at the slab's middle atoms, less the slab's r²SCAN+rVV10 Fermi level. The range is the span of those atoms' line-ups. That span is between single sites of a thin, relaxed slab, and isn't the mean's error. In 173 test designs the innermost atoms alone moved the mean by at most about 0.25 eV.", "crystals": ["LiCl is indexed in Fm-3m, with a = 5.080 Å, as DFT relaxed it. It started from the Crystallography Open Database's entry 1010326, which PET-MAD relaxed first."], "structure_relaxed_by_PET_MAD": {"cell_angstrom": [[3.592, 3.592, 0.0], [-7.184, 10.776, 0.0], [0.0, 0.0, 29.093]], "elements": ["Cl", "Cl", "Cl", "Cl", "Cl", "Li", "Li", "Li", "Li", "Li", "Cl", "Cl", "Cl", "Cl", "Cl", "Li", "Li", "Li", "Li", "Li", "Cl", "Cl", "Cl", "Cl", "Cl", "Li", "Li", "Li", "Li", "Li", "Cl", "Cl", "Cl", "Cl", "Cl", "Li", "Li", "Li", "Li", "Li", "Ag", "Ag", "Ag", "Ag", "Ag", "Ag", "Ag", "Ag", "Ag", "Ag", "Ag", "Ag", "Ag", "Ag", "Ag", "Ag", "Ag", "Ag", "Ag", "Ag", "Ag", "Ag", "Ag", "Ag", "Ag", "Ag", "Ag", "Ag", "Ag", "Ag", "Ag", "Ag", "Ag", "Ag", "Ag", "Ag"], "positions_angstrom": [[-1.797, 8.977, 5.5], [-5.389, 8.977, 5.5], [-5.389, 12.569, 5.5], [1.795, 5.385, 5.5], [-1.797, 5.385, 5.5], [-3.594, 7.181, 5.667], [-3.594, 10.773, 5.667], [-3.594, 14.365, 5.667], [-0.002, 3.589, 5.667], [-0.002, 7.181, 5.667], [-3.592, 7.184, 8.105], [-3.592, 10.776, 8.105], [0.0, 0.0, 8.105], [-0.0, 3.592, 8.105], [-0.0, 7.184, 8.105], [-1.796, 8.98, 8.105], [-5.388, 8.98, 8.105], [1.796, 1.796, 8.105], [1.796, 5.388, 8.105], [-1.796, 5.388, 8.105], [-1.799, 8.976, 10.711], [-5.393, 8.977, 10.709], [1.793, 1.792, 10.71], [1.792, 5.384, 10.705], [-1.8, 5.385, 10.711], [-3.596, 7.183, 10.636], [-3.598, 10.778, 10.636], [-0.006, 0.001, 10.629], [-0.004, 3.592, 10.634], [-0.005, 7.185, 10.632], [-3.595, 7.172, 13.349], [-3.605, 10.774, 13.344], [3.586, 3.583, 13.359], [-0.004, 3.583, 13.331], [-0.008, 7.178, 13.358], [-1.786, 8.97, 13.135], [-5.401, 8.996, 13.126], [1.797, 1.795, 13.138], [1.801, 5.387, 13.119], [-1.804, 5.398, 13.14], [-1.552, 12.159, 16.528], [1.238, 12.96, 16.521], [0.436, 10.16, 16.428], [-3.556, 14.149, 16.412], [-0.759, 14.949, 16.439], [-5.546, 16.152, 16.537], [-2.754, 16.948, 16.477], [-3.956, 21.733, 16.413], [-4.747, 18.942, 16.494], [-0.392, 13.329, 18.88], [-1.184, 10.528, 18.877], [1.601, 11.314, 18.843], [-2.395, 15.306, 18.833], [-3.197, 12.524, 18.849], [-4.378, 17.317, 18.882], [-1.586, 18.104, 18.862], [-6.392, 19.303, 18.835], [-3.59, 20.112, 18.868], [0.77, 14.486, 21.24], [-0.029, 11.693, 21.24], [-0.827, 8.899, 21.24], [-1.226, 16.482, 21.24], [-2.024, 13.688, 21.24], [-3.222, 18.478, 21.24], [-4.02, 15.684, 21.24], [-5.217, 20.473, 21.24], [-6.015, 17.679, 21.24], [-1.625, 12.092, 23.593], [1.169, 12.89, 23.593], [0.371, 10.096, 23.593], [-3.62, 14.087, 23.593], [-0.827, 14.886, 23.593], [-5.616, 16.083, 23.593], [-2.822, 16.881, 23.593], [-4.02, 21.67, 23.593], [-4.818, 18.877, 23.593]]}, "structure_relaxed_by_DFT": {"cell_angstrom": [[3.592, 3.592, 0.0], [-7.184, 10.776, 0.0], [0.0, 0.0, 29.093]], "elements": ["Cl", "Cl", "Cl", "Cl", "Cl", "Li", "Li", "Li", "Li", "Li", "Cl", "Cl", "Cl", "Cl", "Cl", "Li", "Li", "Li", "Li", "Li", "Cl", "Cl", "Cl", "Cl", "Cl", "Li", "Li", "Li", "Li", "Li", "Cl", "Cl", "Cl", "Cl", "Cl", "Li", "Li", "Li", "Li", "Li", "Ag", "Ag", "Ag", "Ag", "Ag", "Ag", "Ag", "Ag", "Ag", "Ag", "Ag", "Ag", "Ag", "Ag", "Ag", "Ag", "Ag", "Ag", "Ag", "Ag", "Ag", "Ag", "Ag", "Ag", "Ag", "Ag", "Ag", "Ag", "Ag", "Ag", "Ag", "Ag", "Ag", "Ag", "Ag", "Ag"], "positions_angstrom": [[-1.797, 8.977, 5.5], [-5.389, 8.977, 5.5], [-5.389, 12.569, 5.5], [1.795, 5.385, 5.5], [-1.797, 5.385, 5.5], [-3.594, 7.181, 5.667], [-3.594, 10.773, 5.667], [-3.594, 14.365, 5.667], [-0.002, 3.589, 5.667], [-0.002, 7.181, 5.667], [-3.592, 7.184, 8.105], [-3.592, 10.776, 8.105], [0.0, 0.0, 8.105], [0.0, 3.592, 8.105], [0.0, 7.184, 8.105], [-1.796, 8.98, 8.105], [-5.388, 8.98, 8.105], [1.796, 1.796, 8.105], [1.796, 5.388, 8.105], [-1.796, 5.388, 8.105], [-1.798, 8.979, 10.65], [-5.389, 8.978, 10.65], [1.794, 1.794, 10.65], [1.795, 5.387, 10.649], [-1.797, 5.386, 10.65], [-3.591, 7.18, 10.671], [-3.595, 10.776, 10.675], [-0.001, -0.002, 10.664], [-0.0, 3.59, 10.678], [-0.003, 7.184, 10.666], [-3.591, 7.179, 13.22], [-3.596, 10.776, 13.221], [3.59, 3.588, 13.217], [-0.001, 3.589, 13.221], [-0.004, 7.183, 13.218], [-1.792, 8.975, 13.123], [-5.392, 8.983, 13.119], [1.797, 1.794, 13.131], [1.797, 5.386, 13.116], [-1.799, 5.39, 13.129], [-1.562, 12.186, 16.39], [1.23, 12.981, 16.379], [0.428, 10.185, 16.308], [-3.563, 14.176, 16.292], [-0.765, 14.976, 16.324], [-5.553, 16.176, 16.396], [-2.764, 16.971, 16.344], [-3.96, 21.759, 16.297], [-4.755, 18.97, 16.362], [-0.394, 13.345, 18.713], [-1.188, 10.546, 18.71], [1.599, 11.337, 18.686], [-2.397, 15.329, 18.678], [-3.198, 12.543, 18.692], [-4.382, 17.335, 18.715], [-1.59, 18.124, 18.699], [-6.392, 19.324, 18.68], [-3.593, 20.129, 18.705], [0.786, 14.475, 21.043], [-0.012, 11.681, 21.043], [-0.81, 8.887, 21.043], [-1.209, 16.47, 21.043], [-2.008, 13.676, 21.043], [-3.205, 18.466, 21.043], [-4.003, 15.672, 21.043], [-5.2, 20.461, 21.043], [-5.999, 17.668, 21.043], [-1.608, 12.08, 23.396], [1.185, 12.878, 23.396], [0.387, 10.084, 23.396], [-3.604, 14.076, 23.396], [-0.81, 14.874, 23.396], [-5.6, 16.071, 23.396], [-2.806, 16.869, 23.396], [-4.003, 21.659, 23.396], [-4.801, 18.865, 23.396]]}, "run_times": ["search of a film's placings with PET-MAD (76 atoms): 46 s on 16 vCPUs (AMD EPYC).", "r²SCAN+rVV10 relaxation of a slab, 5 runs (36 to 76 atoms): 31 to 96 s each on 16 vCPUs (AMD EPYC).", "r²SCAN+rVV10 relaxation of a joined cell (76 atoms): 210 s on 16 vCPUs (Intel Xeon).", "r²SCAN+rVV10 relaxation of a bare slab, 2 runs (40 atoms): 24 to 28 s each on 16 vCPUs (AMD EPYC).", "r²SCAN+rVV10 relaxation of a bare film in the DFT code, 2 runs (36 atoms): 56 to 148 s each on 16 vCPUs (AMD EPYC, Intel Xeon).", "r²SCAN+rVV10 single point of a crystal (2 atoms): 6 s on 16 vCPUs (Intel Xeon).", "HSE06 single point of a crystal (2 atoms): 5 s on 16 vCPUs (Intel Xeon).", "r²SCAN+rVV10 single point of a joined cell (76 atoms): 34 s on 16 vCPUs (Intel Xeon)."]}